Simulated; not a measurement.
{"formula": "CdSiAs2", "space_group": "I-42d", "property": "an insulator's gap by self-consistent GW, the same whatever the starting functional", "method": {"name": "QSGW, starting from the crystal as relaxed in r²SCAN", "program": "VASP 6.6.1; our DFT code", "as_run": ["QSGW, by VASP on top of our DFT code's G₀W₀, on the structure that r²SCAN relaxed in our DFT code, without spin–orbit coupling or phonons. Starting from HSE06, the levels and orbitals are iterated in both G and the screening."], "by_quantity": ["band gap, least direct gap: QSGW"], "in_general": "Quasiparticle self-consistent GW iterates the levels and orbitals until they reproduce themselves, so it doesn't depend on the starting functional. Its screening lacks the attraction between electrons and holes and is too weak, so its gaps were 0.55 eV wider than measured ones on average over 154 crystals (Großmann and colleagues, 2025). Spin–orbit coupling and phonons, which both narrow gaps, are left out. Our DFT code calculates the first step and VASP the further cycles. Our own scripts extrapolate the first step in plane waves and k-points, add the cycles' change, corrected for their coarse mesh, and interpolate onto denser bands."}, "notes": ["QSGW, by VASP on top of our DFT code's G₀W₀, on the structure that r²SCAN relaxed in our DFT code, without spin–orbit coupling or phonons. Starting from HSE06, the levels and orbitals are iterated in both G and the screening."], "values": {"band_gap_by_QSGW_in_eV": 1.71, "least_direct_gap_by_QSGW_in_eV": 1.71}, "structure": {"cell": {"a": 5.918, "c": 10.934}, "sites": [["Cd", "4a", 0, 0, 0], ["Si", "4b", 0, 0, 0.5], ["As", "8d", 0.2905, 0.25, 0.125]], "relaxed_in": "r²SCAN", "starting_structure": "a calculated one from the Materials Project"}, "notes_on_the_results": {"notes": ["Band gap by QSGW: 1.71 eV, direct, at Γ.", "Between the two edge states HSE06 gives a gap of 1.44 eV, one step of GW from it gives 1.66 and QSGW gives 1.71."], "on_the_method": {"caveats": ["The numerical error is about ±0.08 eV, its largest part from the first step's extrapolations."], "uncertainty_of_the_calculation": {"band gap": "0.08 eV"}}}, "run_times": {"this_calculation": ["Our DFT code, G₀W₀@HSE06 quasiparticle energies with their ground state (8 atoms, 32 k-points, 489 bands, 100 eV screening cutoff): 22 min on 4 vCPUs (Intel Xeon).", "Our DFT code, G₀W₀@HSE06 quasiparticle energies with their ground state (8 atoms, 4×4×4 k-mesh, 489 bands, 100 eV screening cutoff): 5.7 min on 16 vCPUs (AMD EPYC).", "Our DFT code, G₀W₀@r²SCAN quasiparticle energies with their ground state, 4 runs (8 atoms, 4 k-points): from 44 s (489 bands, 100 eV screening cutoff) to 30 min (1,877 bands, 260 eV screening cutoff) on 4 vCPUs (Intel Xeon), summing to 36 min.", "Our DFT code, r²SCAN single point with band energies (8 atoms, 75 k-points, bands at 10 k-points): 11 s on 4 vCPUs (Intel Xeon)."]}}